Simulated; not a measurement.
{"material": "amorphous SiO₂/largely crystalline HfO₂ with an oxide layer of 50% Ag and 50% Tl", "family": "dipole layers between amorphous silica and largely crystalline hafnia", "design": {"dopant": "Ag", "codopant": "Tl", "share": 50}, "added_cations_1e14_per_cm2": {"Ag": 3.63, "Tl": 3.63}, "method": "Learned potentials made this structure. NEP89 quenched the two films, and PET-MAD relaxed them, and then, with every mass set to 25 u, melted the middle of the stack at 5000 K, held it at 3200 K for 4.5 ps, cooled it to 1400 K in 9 ps and then to 100 K, and relaxed it. r²SCAN at 500 eV (PAW, Γ point, dipole correction) then relaxed it for up to 12 steps, towards 0.12 eV/Å. Atoms tagged 0 stayed where the potentials put them, and those tagged 2 moved as one body. The undoped stacks' and crystalline oxides' values were calculated beforehand in the DFT code, with the same PAW files. A threshold shift is the vacuum step of a blank, which is the same stack with a layer of HfO₂, less this stack's.", "check_against_measurements": "This method missed its check: for six elements, differences between mean shifts were 0.32 V off, where 0.25 was allowed and predicting no change gives 0.44. That supports a large change's direction, and not its size. The other quantities are unchecked. No measured shift was compared for Ag. No measured shift was compared for Tl.", "limits": "There is no silicon channel, gate metal or fixed charge, and the layer was put at the interface by hand. The potentials have no explicit long-range electrostatics. PET-MAD's energies favour large dipoles more than r²SCAN's do, so it probably exaggerates differences between layers. The slab's free faces can set its gap. The melt's height is fixed by an assumed volume for each oxide, which the added thickness mostly repeats.", "note": "This is one small glass. Its step scatters from glass to glass by 0.6 to 1.2 V, depending on the layer, so only the mean of many is a prediction. A state's shares are as the DFT code divides it among the atoms, and another division would give other shares.", "zero_of_the_shifts": "The blank only adds HfO₂ to HfO₂, which should shift nothing, yet its vacuum step lies 0.26 ± 0.05 V from that of the stack with no layer, for an unknown cause. So the zero of these shifts is unsure by about that much, and those from the blank were mostly more negative than the measured ones.", "threshold_shift_of_all_cells_V": {"mean": -0.949, "standard_error": 0.081, "cells": 123, "mean_from_the_stack_with_no_layer": -0.672}, "r2SCAN": {"vacuum_step_hafnia_less_silica_eV": -0.892, "slab_gap_eV": 2.942, "highest_filled_state_shares": {"O": 0.48, "Si": 0.0, "Hf": 0.02, "Ag": 0.49, "Tl": 0.01}, "lowest_empty_state_shares": {"O": 0.36, "Si": 0.01, "Hf": 0.07, "Ag": 0.5, "Tl": 0.05}, "threshold_shift_V": -0.753, "largest_force_left_eV_per_angstrom": 0.072, "dopants": {"Ag": {"effective_coordination_number": 2.69, "oxygen_bond_angstrom": 2.227, "share_of_its_oxygens_on_Si": 0.27, "share_of_its_oxygens_on_Hf": 0.82}, "Tl": {"effective_coordination_number": 3.62, "oxygen_bond_angstrom": 2.696, "share_of_its_oxygens_on_Si": 0.36, "share_of_its_oxygens_on_Hf": 0.93}}, "Si_O_Si_bridges": 46, "oxygens_on_one_Si": 5, "O_O_bonds": 0}, "structure_from_the_learned_potentials": {"cell_angstrom": [10.5, 10.5, 29.0], "elements": "O O O O O O Si Si Si O O O Si O Si Si Si Si O O O O O Si O O O Si O O Si O O O Si O O O Si O O Si O O O O O Si Si O Si O O O O O Si O O Si O Si O Si Si Si O O Si O O O O Hf Hf O Hf Hf O O Hf O O O Hf O O O O O O O Hf O Hf O O O O O Hf Hf O O O Hf Hf Hf O Hf O Hf O O O Hf O Hf O O O O O Hf O O O O O Hf O O Hf O Hf O O O Hf O O Hf Hf O Ag O Ag Tl Tl Ag Ag O O Tl Tl O", "tags": "110011000000110100011000011101011011011011000001000010111000010101010111122221121222212121222121212221222112111121121212212111122212111111112212111111111111", "positions_angstrom": [[0.666, 5.346, 12.375], [2.866, 5.755, 10.803], [2.245, 6.961, 6.147], [9.739, 0.756, 5.36], [0.975, 1.236, 11.471], [7.077, 10.202, 10.438], [4.377, 3.445, 6.928], [8.325, 4.834, 6.709], [2.793, 5.748, 7.075], [3.972, 4.904, 6.296], [1.731, 2.239, 8.998], [9.006, 8.667, 5.688], [3.802, 9.386, 11.416], [2.273, 9.696, 11.614], [6.05, 4.673, 8.936], [7.836, 0.448, 11.718], [5.438, 9.182, 6.765], [8.047, 7.608, 6.485], [8.058, 1.578, 7.131], [3.055, 2.869, 11.208], [4.102, 8.01, 10.57], [2.16, 9.079, 7.898], [0.265, 2.458, 6.937], [9.608, 6.411, 8.72], [4.755, 3.789, 8.489], [7.161, 4.004, 9.877], [2.36, 7.095, 13.055], [0.582, 10.06, 11.515], [3.973, 8.956, 6.089], [8.57, 4.396, 12.012], [6.451, 1.424, 7.009], [7.659, 2.054, 11.487], [3.284, 4.583, 13.055], [10.213, 9.863, 7.567], [10.02, 4.798, 11.318], [0.354, 3.577, 10.66], [1.187, 9.284, 5.49], [5.442, 5.948, 9.751], [4.13, 3.314, 12.378], [9.506, 5.06, 7.821], [9.606, 5.974, 10.277], [2.295, 5.664, 12.315], [5.422, 9.258, 8.408], [1.712, 4.614, 7.547], [3.032, 2.526, 6.815], [6.487, 8.022, 6.358], [5.645, 2.652, 6.297], [3.932, 6.578, 9.874], [9.346, 2.083, 6.271], [3.34, 6.514, 8.388], [2.411, 8.58, 6.362], [6.914, 4.845, 7.556], [7.095, 0.209, 13.138], [8.411, 7.38, 8.094], [0.401, 9.45, 10.009], [9.388, 0.041, 11.746], [1.581, 2.467, 10.594], [0.404, 7.352, 8.491], [8.251, 6.157, 5.772], [1.647, 2.975, 7.569], [6.047, 0.08, 6.205], [1.31, 8.124, 13.785], [5.942, 1.275, 8.542], [7.229, 3.582, 11.424], [10.173, 9.781, 5.946], [5.759, 10.45, 9.484], [8.738, 3.546, 5.787], [4.525, 0.061, 10.531], [0.667, 8.96, 8.511], [5.673, 3.859, 11.948], [0.351, 9.009, 12.852], [4.468, 2.158, 13.434], [9.013, 4.045, 20.031], [1.943, 4.42, 22.107], [8.94, 4.414, 22.113], [0.191, 0.278, 21.816], [0.196, 7.003, 23.209], [7.19, 3.402, 19.386], [1.193, 6.87, 18.536], [7.194, 5.529, 21.829], [7.435, 8.597, 19.47], [7.194, 0.28, 21.822], [5.445, 5.859, 23.64], [0.175, 3.0, 21.625], [3.692, 1.75, 23.208], [7.696, 1.105, 16.07], [1.941, 0.61, 23.626], [5.17, 2.006, 16.244], [5.44, 3.048, 23.593], [3.443, 3.663, 18.05], [1.951, 8.303, 23.572], [3.71, 8.252, 21.62], [0.187, 1.751, 23.208], [1.831, 1.759, 19.609], [3.701, 7.005, 23.208], [5.543, 9.298, 20.022], [8.947, 8.3, 23.586], [7.02, 1.6, 18.766], [1.947, 5.863, 23.632], [1.934, 3.05, 23.575], [5.446, 9.665, 22.104], [0.353, 3.053, 19.524], [8.943, 0.605, 23.633], [3.696, 0.28, 21.814], [5.451, 8.301, 23.583], [5.95, 0.585, 17.422], [4.393, 8.725, 14.824], [5.446, 4.414, 22.116], [0.475, 7.337, 14.965], [3.751, 8.903, 19.215], [1.926, 9.299, 19.938], [3.683, 2.383, 19.515], [5.438, 0.605, 23.631], [8.997, 9.677, 19.969], [5.528, 10.147, 15.436], [7.19, 1.751, 23.215], [5.502, 7.142, 14.736], [8.942, 9.664, 22.106], [7.531, 4.175, 17.526], [8.949, 5.858, 23.637], [3.7, 3.001, 21.627], [1.724, 4.467, 19.915], [3.698, 5.527, 21.824], [1.679, 7.877, 16.658], [4.077, 6.921, 19.111], [0.275, 9.055, 17.502], [6.88, 9.246, 17.695], [8.934, 3.048, 23.591], [7.188, 2.998, 21.63], [1.944, 9.669, 22.1], [2.642, 6.081, 16.594], [0.192, 5.526, 21.823], [2.82, 5.556, 18.487], [8.839, 7.252, 19.045], [0.094, 8.407, 19.363], [4.296, 0.654, 18.67], [10.014, 2.881, 17.752], [4.526, 9.172, 12.868], [8.532, 2.905, 16.26], [5.37, 3.926, 19.958], [0.19, 8.251, 21.623], [7.198, 7.005, 23.215], [6.11, 1.537, 14.515], [7.2, 8.249, 21.625], [10.201, 2.11, 13.228], [3.457, 8.767, 17.157], [6.254, 5.164, 14.538], [2.73, 2.632, 15.847], [6.812, 7.854, 12.472], [10.473, 5.269, 15.029], [9.621, 5.435, 17.919], [9.973, 3.279, 14.982], [7.147, 3.253, 14.624], [8.569, 9.227, 15.666], [6.032, 6.359, 17.228], [2.311, 8.94, 14.81]]}, "structure_after_r2SCAN": {"cell_angstrom": [10.5, 10.5, 29.0], "elements": "O O O O O O Si Si Si O O O Si O Si Si Si Si O O O O O Si O O O Si O O Si O O O Si O O O Si O O Si O O O O O Si Si O Si O O O O O Si O O Si O Si O Si Si Si O O Si O O O O Hf Hf O Hf Hf O O Hf O O O Hf O O O O O O O Hf O Hf O O O O O Hf Hf O O O Hf Hf Hf O Hf O Hf O O O Hf O Hf O O O O O Hf O O O O O Hf O O Hf O Hf O O O Hf O O Hf Hf O Ag O Ag Tl Tl Ag Ag O O Tl Tl O", "tags": "110011000000110100011000011101011011011011000001000010111000010101010111122221121222212121222121212221222112111121121212212111122212111111112212111111111111", "positions_angstrom": [[0.646, 5.297, 12.337], [2.87, 5.733, 10.788], [2.245, 6.961, 6.147], [9.739, 0.756, 5.36], [1.037, 1.241, 11.46], [7.103, 10.194, 10.383], [4.377, 3.445, 6.928], [8.325, 4.834, 6.709], [2.793, 5.748, 7.075], [3.972, 4.904, 6.296], [1.731, 2.239, 8.998], [9.006, 8.667, 5.688], [3.784, 9.366, 11.418], [2.25, 9.672, 11.61], [6.05, 4.673, 8.936], [7.817, 0.438, 11.681], [5.438, 9.182, 6.765], [8.047, 7.608, 6.485], [8.058, 1.578, 7.131], [3.018, 2.94, 11.172], [4.082, 8.004, 10.555], [2.16, 9.079, 7.898], [0.265, 2.458, 6.937], [9.608, 6.411, 8.72], [4.755, 3.789, 8.489], [7.138, 3.968, 9.879], [2.294, 7.096, 12.983], [0.577, 10.094, 11.473], [3.973, 8.956, 6.089], [8.544, 4.357, 11.996], [6.451, 1.424, 7.009], [7.471, 2.029, 11.554], [3.248, 4.589, 13.068], [10.213, 9.863, 7.567], [9.982, 4.77, 11.295], [0.292, 3.548, 10.612], [1.187, 9.284, 5.49], [5.447, 5.952, 9.742], [4.095, 3.347, 12.346], [9.506, 5.06, 7.821], [9.582, 5.968, 10.273], [2.266, 5.645, 12.287], [5.422, 9.258, 8.408], [1.712, 4.614, 7.547], [3.032, 2.526, 6.815], [6.487, 8.022, 6.358], [5.645, 2.652, 6.297], [3.934, 6.569, 9.871], [9.346, 2.083, 6.271], [3.34, 6.514, 8.388], [2.411, 8.58, 6.362], [6.914, 4.845, 7.556], [7.096, 0.062, 13.082], [8.411, 7.38, 8.094], [0.384, 9.479, 9.983], [9.401, 0.189, 11.682], [1.562, 2.488, 10.579], [0.404, 7.352, 8.491], [8.251, 6.157, 5.772], [1.647, 2.975, 7.569], [6.047, 0.08, 6.205], [1.219, 8.128, 13.662], [5.942, 1.275, 8.542], [7.171, 3.582, 11.44], [10.173, 9.781, 5.946], [5.756, 10.446, 9.481], [8.738, 3.546, 5.787], [4.538, 0.042, 10.549], [0.667, 8.96, 8.511], [5.616, 3.934, 11.927], [0.248, 9.002, 12.735], [4.432, 2.132, 13.327], [8.907, 3.965, 19.839], [1.828, 4.32, 21.915], [8.825, 4.314, 21.921], [0.076, 0.178, 21.624], [0.081, 6.903, 23.016], [7.087, 3.298, 19.224], [1.049, 6.785, 18.358], [7.079, 5.429, 21.636], [7.329, 8.505, 19.299], [7.079, 0.18, 21.63], [5.33, 5.76, 23.448], [0.06, 2.9, 21.432], [3.577, 1.65, 23.016], [7.631, 1.014, 15.914], [1.826, 0.51, 23.433], [5.126, 1.952, 16.112], [5.324, 2.948, 23.401], [3.286, 3.562, 17.817], [1.836, 8.203, 23.38], [3.595, 8.152, 21.428], [0.072, 1.652, 23.015], [1.726, 1.666, 19.44], [3.586, 6.905, 23.016], [5.422, 9.2, 19.825], [8.832, 8.201, 23.393], [6.968, 1.488, 18.639], [1.832, 5.764, 23.439], [1.819, 2.95, 23.382], [5.331, 9.565, 21.912], [0.242, 2.948, 19.344], [8.828, 0.505, 23.441], [3.58, 0.18, 21.622], [5.336, 8.202, 23.391], [5.877, 0.512, 17.293], [4.268, 8.658, 14.846], [5.33, 4.314, 21.924], [0.344, 7.332, 14.803], [3.639, 8.806, 19.038], [1.818, 9.204, 19.749], [3.558, 2.318, 19.321], [5.322, 0.505, 23.439], [8.882, 9.593, 19.782], [5.437, 10.093, 15.338], [7.075, 1.651, 23.023], [5.36, 7.061, 14.776], [8.827, 9.564, 21.914], [7.431, 4.065, 17.362], [8.834, 5.758, 23.445], [3.585, 2.901, 21.435], [1.618, 4.367, 19.714], [3.583, 5.427, 21.631], [1.519, 7.826, 16.492], [3.93, 6.82, 18.86], [0.142, 9.005, 17.347], [6.801, 9.165, 17.523], [8.818, 2.948, 23.399], [7.073, 2.898, 21.438], [1.829, 9.569, 21.908], [2.451, 6.022, 16.37], [0.077, 5.426, 21.63], [2.664, 5.462, 18.244], [8.73, 7.161, 18.911], [-0.02, 8.328, 19.2], [4.185, 0.587, 18.479], [9.908, 2.747, 17.586], [4.476, 9.121, 12.871], [8.456, 2.823, 16.104], [5.247, 3.817, 19.749], [0.075, 8.151, 21.43], [7.083, 6.905, 23.023], [6.057, 1.447, 14.385], [7.085, 8.15, 21.433], [10.189, 2.042, 13.192], [3.353, 8.691, 16.964], [6.114, 5.078, 14.501], [2.663, 2.381, 15.697], [6.762, 7.864, 12.539], [10.374, 5.263, 14.918], [9.433, 5.394, 17.678], [9.901, 3.276, 14.858], [7.073, 3.18, 14.476], [8.452, 9.144, 15.524], [6.022, 6.312, 17.154], [2.18, 8.949, 14.7]]}, "run_times": ["melt and quench of 2 cells with the learned potential PET-MAD, 64 runs (156 atoms): 1,989 to 6,281 s each on 4 vCPUs (AMD EPYC, Intel Xeon).", "r²SCAN relaxation, 124 runs (156 atoms): 122 to 889 s each on 16 vCPUs (AMD EPYC, Intel Xeon).", "HSE06 single point, 4 runs (156 atoms): 450 to 810 s each on 16 vCPUs (AMD EPYC, Intel Xeon)."]}